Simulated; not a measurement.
{"formula": "YbTe", "space_group": "Fm-3m", "property": "Bader charges", "method": {"name": "r²SCAN+rVV10, with Bader's analysis of the density", "program": "our DFT code", "known_error": "In our tests on over 100 crystals, our DFT code's and VASP's mean charges of an element differed by 0.01 e in the median, and by about 0.3 e at most, in perchlorates, where our DFT code's match a calculation with all the electrons."}, "notes": ["A Bader charge is not an oxidation state: in a salt it's usually smaller, and in an alloy it also counts how the atoms share the space.", "Our own script averages the atoms' charges, and gives any maximum of the density on a bond between two like atoms of a non-metal or metalloid to those atoms.", "Electrons between the atoms, as in an electride, count as an atom's unless the density has a maximum there.", "The values leave out spin–orbit coupling.", "The remaining notes are on the crystal's structure and ground state.", "r²SCAN binds trivalent Yb too weakly, by about 0.6 eV for each Yb atom beyond its usual error, and divalent YbCl₂ by 0.4, in our tests against measurement."], "caution": "The crystal's structure or ground state is in some doubt; see the notes after the results.", "values": {"mean_charges_e": {"Yb": 1.44, "Te": -1.44}, "mean_basin_volumes_Å3": {"Yb": 17.6, "Te": 42.7}}, "structure": {"cell": {"a": 6.226}, "sites": [["Yb", "4a", 0, 0, 0], ["Te", "4b", 0.5, 0.5, 0.5]], "relaxed_in": "r²SCAN+rVV10", "starting_structure": "a measured one from the Crystallography Open Database"}, "ground_state": {"method": "r²SCAN+rVV10", "program": "our DFT code", "energy_above_hull_meV_per_atom": 0, "magnetic_order": "none"}, "notes_on_the_results": {"notes": ["The remaining notes are on the crystal's structure and ground state.", "Its volume ends 6% smaller than in the measured structure from which it began, which is beyond the usual error.", "r²SCAN puts ytterbium's filled 4f states too high, which often closes a gap. In that functional the crystal's electrons nearly fill whole bands, so the real one may well be a semiconductor.", "Spin–orbit coupling takes the ground state's density of states at the Fermi level from 0.44 to 3.28 per eV per atom. So large a change may come from a sharp peak, and is then unreliable."]}, "run_times": {"this_property": ["Our DFT code, r²SCAN+rVV10 single point with Bader charges (2 atoms, 15×15×15 k-mesh): 8 s on 4 vCPUs (AMD EPYC)."]}}